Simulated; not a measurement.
{"formula": "TaFeRuGa", "space_group": "F-43m", "property": "Mössbauer parameters", "of": {"nucleus": "99Ru"}, "method": {"name": "r²SCAN", "program": "dft", "known_error": "In our tests its isomer shifts missed 11 measured ones by 0.06 mm/s on average, of a range of 1.9."}, "notes": ["The parameters are for atoms at rest. Velocities are for the γ ray of 89.4 keV.", "The isomer shift is against Ru metal, from the density at the nucleus by a straight line that is fitted to the measured shifts of 11 sites. Four of those are complex ions, which we calculated in salts of our own choice.", "The values leave out spin–orbit coupling.", "The remaining notes are on the crystal's structure and ground state.", "r²SCAN puts the magnetic metals Cr, Fe and Co too low in energy beside many of their compounds, so one that has been made can seem unstable, most of all where that element is among its competing phases.", "In an intermetallic compound, boride, carbide or silicide of a transition metal, the gap in r²SCAN can be too wide as well as too narrow."], "structure": {"cell": {"a": 6.025}, "sites": [["Ta", "4a", 0, 0, 0], ["Fe", "4c", 0.25, 0.25, 0.25], ["Ru", "4d", 0.75, 0.75, 0.75], ["Ga", "4b", 0.5, 0.5, 0.5]], "relaxed_in": "r²SCAN", "starting_structure": "a calculated one from the Open Quantum Materials Database"}, "values": {"sites": {"Ru": {"isomer_shift_mm_per_s": -0.23, "quadrupole_coupling_mm_per_s": 0}}}, "ground_state": {"method": "r²SCAN", "program": "dft", "energy_above_hull_meV_per_atom": 66, "magnetic_order": "none"}, "notes_on_the_results": {"notes": ["By Löwdin's projections, Ru's d orbitals hold 7.45 electrons. These counts move charge from anions to cations, so they compare only between sites with like neighbours, and to about 0.03 electron."]}, "run_times": {"this_property": ["r²SCAN single point with electric field gradients (4 atoms, 9×9×9 k-mesh): 5 s on 4 vCPUs (AMD EPYC).", "r²SCAN single point (4 atoms, 9×9×9 k-mesh): 6 s on 4 vCPUs (AMD EPYC).", "Together these used 44 vCPU-seconds."]}}